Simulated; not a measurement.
{"formula": "In3AsP2", "space_group": "Cc", "property": "point defect", "of": {"defect": "N on P's site", "site": ["P", "4a", 0.3825, 0.417, 0.1282]}, "method": {"name": "HSE06 supercell at one k-point, with the atoms held where r²SCAN+rVV10 left them after a search in PBEsol, and corrected for its size", "program": "VASP 6.6.1, with our DFT code for the band gap and the permittivities, and pydefect 0.10.1 for the correction", "known_error": "This sort of defect wasn't checked systematically, but donors' levels deeper than 0.1 eV were 0.3 eV from measured ones on average, and anion vacancies' 0.5 eV."}, "notes": ["VASP then ran HSE06 on one of the defect's structures and on the perfect cell, with the atoms held. Those are the states that were stable in r²SCAN or might become so, and the hybrid hasn't tested any other charge. The valence-band top is the perfect cell's highest level, moved by r²SCAN's step from its k-point to the true top, and the gap of 1.1 eV is HSE06's by our DFT code.", "An electron that might trap itself beside it wasn't sought. Only the nearest neighbours are listed, so longer bonds may be left out."], "caution": "The crystal's structure or ground state is in some doubt; see the notes after the results.", "values": {"host_band_gap_eV": 1.07, "stable_charges": [0], "transition_levels": []}, "structure": {"cell": {"a": 7.286, "b": 12.624, "c": 7.284, "beta": 109.45}, "sites": [["In", "4a", 0, 0.083, 0], ["In", "4a", 0.0097, 0.2459, 0.5008], ["In", "4a", 0.0118, 0.4124, 0.0086], ["As", "4a", 0.3821, 0.0842, 0.1275], ["P", "4a", 0.3819, 0.2517, 0.6285], ["P", "4a", 0.3825, 0.417, 0.1282]], "relaxed_in": "r²SCAN+rVV10", "starting_structure": "a calculated one from the Alexandria database"}, "ground_state": {"method": "r²SCAN+rVV10", "program": "our DFT code", "energy_above_hull_meV_per_atom": 2, "magnetic_order": "none"}, "notes_on_the_results": {"notes": ["Charges from +2 to −2 were calculated, in a supercell of 48 atoms whose images lie 11.1 Å apart. There, at one mean-value k-point, away from Γ, VASP relaxed 16 defect structures with PBEsol, and then, with r²SCAN+rVV10, the best at each charge that the defect held. A relaxation stops, often at its first step in the second functional, once it is predicted to gain under 4 meV more in the first or 8 meV in the second, and that gain is counted. One that runs out of steps may have up to 50 meV left. The size correction (after Kumagai and Oba) uses a static permittivity of 13.4. Of two sites it is on the one that is lowest at a charge of 0, by 0.01 eV in PBEsol. Its other charges were started only there, and on another site its levels may differ.", "The defect is neutral at every Fermi level, with no level found in the gap. No positive state was found to be stable in the gap. No negative state was found to be stable in the gap.", "Counting from the valence-band top, the study from r²SCAN+rVV10's energies, in the same gap, has no level in the gap.", "At a charge of 0, it has 4 In at 2.24 Å, where P had 4 In at 2.55 Å.", "The remaining notes are on the crystal's structure and ground state.", "At its size, the gap in r²SCAN+rVV10 is typically 20 to 40% too narrow, by our tests, and can be under half the real one."]}, "run_times": {"this_property": ["Our DFT code, r²SCAN single point, 2 runs (12 atoms): 7 s (36 k-points) and 27 s (5×5×5 k-mesh) on 4 vCPUs.", "Our DFT code, r²SCAN single point with band energies, 2 runs (12 atoms): 12 s (4×4×4 k-mesh, bands at 4 k-points) and 39 s (80 k-points, bands at 129 k-points) on 4 vCPUs.", "Our DFT code, r²SCAN single point with band energies (12 atoms, 80 k-points, bands at 5 k-points): 8 s on 16 vCPUs (Intel Xeon).", "Our DFT code, HSE06 single point (12 atoms, 60 k-points): 3.5 min on 16 vCPUs (Intel Xeon).", "Our DFT code, r²SCAN DFPT Γ-point phonons, permittivity and Born charges with their ground state (12 atoms, 5×5×5 k-mesh, further k-points of its own for the field's response): 2.0 min on 16 vCPUs (AMD EPYC).", "pydefect, finite-size charge corrections, 17 runs: 1 to 2 s each on 4 vCPUs (Intel Xeon), summing to 32 s.", "Its runs, timed or not, include those on the perfect crystal, and the semilocal search for the defect's structures."]}}